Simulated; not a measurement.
{"material": "amorphous Si₈₈La₁₂ oxide", "family": "silicate glasses and oxynitrides", "design": {"base": "Si", "second": "La", "second_percent": 12, "third": null, "third_percent": 0, "fourth": null, "fourth_percent": 0, "nitrogen": 0}, "nominal_atomic_percent": {"La": 4.08, "O": 65.99, "Si": 29.93}, "method": "One cell of this glass, which learned potentials quenched from the melt and DFT then relaxed. One cell's values scatter about the glass's. Springs kept the hot anions from pairing. So fast a quench leaves more disorder than a real glass has, and the composition may really crystallise or unmix. VASP then calculated the cells in r²SCAN+rVV10 at one k-point, without spin. A cell counts as relaxed if no force is over 0.15 eV/Å. A learned potential proposes how the ions follow a strain or a field, and directions in which it slides are pinned. That can leave one cell's modulus a fifth too high. The moduli are Voigt's averages, an upper bound. Neighbours are counted within 1.32 times the cation's usual distance to its three nearest anions, and their means are over the cations. The mean bond length averages each kind of bond's median. The formation energy is from the elements' crystals and molecules, whose runs had their own cutoff and k-meshes, with no correction. The electrons' responses are plain r²SCAN's. The spectrum is of independent electrons on a finer mesh, with the empty bands raised by HSE06's shift. Tauc's line is fitted where α is 30,000 to 200,000 per cm, and no gap is given where it ends well below the cells' lowest transitions. The index is at 633 nm, from ε∞ in a finite field, with that spectrum's dispersion.", "check_against_measurements": {"summary": "Against measurements on dense films and bulk glasses of oxides and oxynitrides, this method's mean error, and its root-mean-square error in a change, were: density 1% low and 5% (45 cases); Young's modulus 18% low and 21% (29 cases); index 1% high and 3% (34 cases); dielectric constant κ 3% low and 37% (76 cases); Tauc gap 13% low and 23% (31 cases, and 1 with no value). Over amorphous materials of all sorts, they were 1% high and 2% for 50 bond lengths, and 1% high and 13% for 53 coordination numbers. No formation energy or thermal conductivity was compared.", "properties": {"density": {"bar": "met", "least_change_taken_as_resolved": "12%"}, "Young's modulus": {"bar": "missed, with an error in a change of 21% (23% among films), against a bar of 11% and 64% for predicting no change", "least_change_taken_as_resolved": "26%"}, "refractive index": {"bar": "missed, with an error in a change of 4.1% among films, against a bar of 3.5% and 19% for predicting no change", "least_change_taken_as_resolved": "7%"}, "dielectric constant κ": {"bar": "missed, with an error in a change of 37% (45% among films), against a bar of 15% and 90% for predicting no change", "least_change_taken_as_resolved": "45%"}, "Tauc gap": {"bar": "missed, with an error in a change of 23%, against a bar of 9% and 39% for predicting no change", "least_change_taken_as_resolved": "26%"}, "mean bond length": {"bar": "missed, with an error in a change of 2.7% among films, against a bar of 2% and 22% for predicting no change", "least_change_taken_as_resolved": "4%"}, "mean coordination number": {"bar": "missed, with an error in a change of 13% (15% among films), against a bar of 10% and 69% for predicting no change", "least_change_taken_as_resolved": "17%"}}}, "atoms_in_the_cell": {"La": 4, "O": 66, "Si": 30}, "density_g_per_cm3": 2.861, "youngs_modulus_gpa": 68.898, "mean_coordination": 4.235, "mean_bond_length_angstrom": 1.774, "formation_energy_ev_per_atom": -3.041, "static_dielectric_constant": 6.027, "refractive_index": 1.56, "tauc_gap_ev": 6.487, "bulk_modulus_gpa": 44.383, "shear_modulus_gpa": 27.753, "electronic_dielectric_constant": 2.404, "hse06_gap_between_levels_at_gamma_ev": 5.994, "failures": [], "structure_from_the_learned_potential": {"cubic_cell_side_angstrom": 11.283, "positions_angstrom": {"La": [[1.715, 4.208, 4.899], [2.949, 1.121, 2.841], [5.017, 1.702, 11.129], [10.781, 10.464, 3.742]], "O": [[1.14, 6.214, 9.133], [5.106, 1.746, 2.443], [3.585, 10.507, 7.52], [8.59, 10.284, 0.484], [8.993, 7.704, 0.522], [10.962, 2.074, 9.307], [8.697, 6.705, 3.945], [1.782, 9.875, 0.078], [7.152, 1.001, 1.233], [7.622, 5.754, 10.941], [0.006, 8.329, 10.179], [7.349, 7.604, 6.884], [10.667, 9.261, 1.874], [0.815, 2.655, 7.091], [10.547, 5.406, 2.55], [6.225, 9.722, 5.891], [7.63, 0.966, 6.385], [3.784, 10.896, 1.364], [0.742, 6.484, 0.604], [5.739, 0.575, 7.972], [2.876, 2.39, 0.645], [4.399, 11.191, 10.009], [4.833, 7.484, 6.412], [3.676, 2.925, 4.474], [8.755, 9.829, 7.276], [1.358, 0.1, 6.451], [9.555, 0.604, 2.393], [5.45, 4.957, 0.752], [6.564, 10.982, 3.494], [1.794, 3.474, 9.628], [0.966, 7.754, 6.89], [10.055, 6.051, 10.112], [4.046, 8.582, 11.044], [9.2, 1.493, 11.128], [0.742, 1.904, 4.615], [2.139, 1.115, 8.709], [6.256, 4.246, 4.181], [7.524, 2.124, 3.59], [6.394, 7.722, 4.343], [5.629, 2.91, 6.332], [9.007, 4.187, 4.285], [2.923, 7.591, 4.604], [10.175, 0.715, 6.285], [1.76, 5.157, 2.931], [4.307, 9.775, 4.086], [1.282, 9.952, 8.698], [7.687, 4.29, 1.98], [4.19, 5.202, 5.185], [6.836, 6.764, 2.011], [5.123, 0.661, 5.381], [8.935, 0.66, 8.673], [3.029, 8.5, 2.101], [10.859, 10.937, 10.314], [2.647, 6.009, 6.838], [5.35, 9.072, 8.809], [4.919, 6.445, 9.81], [4.942, 3.65, 9.874], [10.575, 8.633, 5.03], [9.82, 7.349, 7.257], [8.287, 7.891, 9.277], [3.073, 5.006, 11.16], [1.853, 10.156, 3.734], [3.051, 7.88, 8.657], [10.893, 5.967, 5.198], [8.203, 8.911, 2.695], [0.805, 3.952, 0.811]], "Si": [[4.386, 7.971, 9.594], [7.537, 7.545, 3.218], [8.848, 0.182, 7.142], [7.64, 3.725, 3.508], [5.56, 10.552, 4.678], [0.213, 6.738, 10.375], [6.223, 8.108, 5.9], [0.403, 1.367, 6.088], [6.932, 5.442, 1.099], [8.703, 6.866, 10.475], [6.037, 1.33, 6.562], [2.95, 8.972, 3.646], [4.82, 10.631, 8.594], [3.678, 6.652, 5.706], [8.57, 8.246, 7.718], [9.815, 5.579, 3.976], [4.62, 5.026, 10.616], [10.882, 7.483, 6.046], [2.158, 3.661, 11.224], [0.69, 9.781, 10.199], [8.727, 0.521, 1.056], [3.202, 9.503, 0.8], [4.973, 3.731, 5.031], [0.685, 5.301, 1.734], [2.106, 11.02, 7.842], [9.186, 9.052, 1.359], [9.991, 0.933, 9.862], [1.914, 6.998, 7.957], [1.126, 2.369, 8.713], [6.556, 1.139, 2.743]]}}, "structure_relaxed_by_dft": {"cubic_cell_side_angstrom": 11.251, "positions_angstrom": {"La": [[1.707, 4.2, 4.902], [2.92, 1.125, 2.852], [4.977, 1.672, 11.1], [10.745, 10.431, 3.726]], "O": [[1.149, 6.203, 9.121], [5.08, 1.768, 2.447], [3.597, 10.456, 7.475], [8.553, 10.263, 0.462], [8.96, 7.673, 0.523], [10.95, 2.074, 9.268], [8.661, 6.693, 3.944], [1.808, 9.827, 0.061], [7.117, 1.0, 1.227], [7.598, 5.71, 10.912], [11.242, 8.319, 10.141], [7.337, 7.565, 6.851], [10.639, 9.247, 1.846], [0.815, 2.653, 7.043], [10.507, 5.41, 2.54], [6.215, 9.704, 5.889], [7.61, 0.956, 6.369], [3.789, 10.871, 1.375], [0.748, 6.504, 0.62], [5.722, 0.587, 7.972], [2.829, 2.387, 0.64], [4.339, 11.126, 9.976], [4.806, 7.481, 6.402], [3.653, 2.916, 4.493], [8.733, 9.79, 7.259], [1.377, 0.102, 6.402], [9.526, 0.613, 2.379], [5.429, 4.905, 0.757], [6.514, 10.941, 3.473], [1.804, 3.491, 9.574], [0.982, 7.753, 6.88], [10.035, 6.021, 10.095], [4.09, 8.55, 11.032], [9.179, 1.516, 11.097], [0.74, 1.891, 4.568], [2.157, 1.124, 8.649], [6.24, 4.238, 4.166], [7.497, 2.102, 3.599], [6.357, 7.712, 4.325], [5.618, 2.921, 6.331], [8.989, 4.176, 4.29], [2.881, 7.569, 4.595], [10.158, 0.698, 6.266], [1.748, 5.104, 2.91], [4.276, 9.738, 4.109], [1.277, 9.938, 8.66], [7.682, 4.253, 1.975], [4.183, 5.2, 5.168], [6.809, 6.726, 2.004], [5.103, 0.671, 5.377], [8.918, 0.648, 8.657], [3.036, 8.464, 2.094], [10.853, 10.93, 10.32], [2.643, 5.987, 6.833], [5.378, 9.039, 8.787], [4.924, 6.409, 9.785], [4.887, 3.615, 9.847], [10.537, 8.612, 5.025], [9.808, 7.313, 7.251], [8.256, 7.852, 9.255], [3.052, 5.013, 11.143], [1.839, 10.135, 3.704], [3.061, 7.869, 8.653], [10.877, 5.961, 5.184], [8.171, 8.893, 2.676], [0.755, 3.97, 0.757]], "Si": [[4.409, 7.942, 9.577], [7.501, 7.527, 3.204], [8.827, 0.172, 7.126], [7.629, 3.702, 3.509], [5.529, 10.525, 4.679], [0.215, 6.731, 10.356], [6.202, 8.09, 5.886], [0.409, 1.359, 6.049], [6.909, 5.397, 1.1], [8.676, 6.826, 10.45], [6.023, 1.339, 6.556], [2.932, 8.942, 3.634], [4.815, 10.587, 8.569], [3.658, 6.642, 5.691], [8.549, 8.207, 7.699], [9.785, 5.573, 3.971], [4.596, 4.999, 10.592], [10.867, 7.464, 6.038], [2.132, 3.669, 11.179], [0.697, 9.761, 10.168], [8.694, 0.532, 1.042], [3.222, 9.47, 0.798], [4.96, 3.732, 5.024], [0.672, 5.293, 1.72], [2.121, 10.986, 7.798], [9.153, 9.031, 1.34], [9.978, 0.943, 9.838], [1.923, 6.988, 7.95], [1.142, 2.375, 8.666], [6.52, 1.138, 2.739]]}}, "run_times": ["melt and quench on the learned potential PET-MAD-S 1.6 (with VASP's single points, to correct its pressure), 5 runs (100 atoms): 4,384 to 6,954 s each on 4 vCPUs (AMD EPYC, Intel Xeon).", "r²SCAN+rVV10 relaxation in VASP, 6 runs (100 atoms): 268 to 1,398 s each on 16 vCPUs (AMD EPYC, Intel Xeon).", "r²SCAN response to a field in VASP, 4 runs (100 atoms): 1,085 to 1,683 s each on 16 vCPUs (AMD EPYC, Intel Xeon).", "r²SCAN+rVV10 force constants in VASP, 4 runs (100 atoms): 487 to 1,025 s each on 16 vCPUs (AMD EPYC, Intel Xeon).", "r²SCAN+rVV10 elastic constants in VASP, 6 runs (100 atoms): 761 to 1,522 s each on 16 vCPUs (AMD EPYC, Intel Xeon).", "HSE06 levels in VASP, 4 runs (100 atoms): 164 to 402 s each on 16 vCPUs (AMD EPYC).", "r²SCAN optical spectrum in VASP, 4 runs (100 atoms): 438 to 817 s each on 16 vCPUs (AMD EPYC, Intel Xeon).", "r²SCAN response to a field in VASP (again, by damped steps, as the Born charges had missed their sum rule) (100 atoms): 2,065 s on 16 vCPUs (AMD EPYC).", "melt and quench on the learned potential PET-MAD-S 1.6 (100 atoms): 3,205 s on 4 vCPUs (Intel Xeon)."]}